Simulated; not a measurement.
{"formula": "GdTe", "space_group": "Fm-3m", "property": "Raman spectrum", "method": {"name": "harmonic modes at Γ, from force constants by displacements in r²SCAN+rVV10", "program": "The DFT code, with our own scripts for the modes and their symmetries", "known_error": "In our tests on 8 metals, half of 23 measured Raman lines were met within 2.1%, but three were 13 to 15% off."}, "notes": ["The magnetic order has less symmetry than the atoms, and the modes are averaged over its domains, so any splitting that it causes is left out.", "Scattering by magnons is left out.", "The k-points can move a metal's low modes far: in our tests a denser mesh raised one by half in one metal, and made a large imaginary one real in another.", "The values leave out spin–orbit coupling.", "The remaining notes are on the crystal's structure and ground state.", "A real form can lie above another if it is made at high pressure or temperature. DFT can also misrank two forms, as r²SCAN puts rutile above anatase, and hcp Co above bcc."], "caution": "The crystal's structure or ground state is in some doubt; see the notes after the results.", "structure": {"cell": {"a": 6.193}, "sites": [["Gd", "4a", 0, 0, 0], ["Te", "4b", 0.5, 0.5, 0.5]], "relaxed_in": "r²SCAN+rVV10", "starting_structure": "a calculated one from the Materials Project"}, "values": {"lines_allowed_by_symmetry": 0, "strongest_line_cm-1": null, "strongest_line_percent_of_area": null, "strongest_line_efficiency_1e-9_per_cm_per_sr": 0, "total_efficiency_1e-9_per_cm_per_sr": 0, "lines": [], "optical_modes_by_where_symmetry_allows_them": {"infrared": "T1u"}}, "ground_state": {"method": "r²SCAN+rVV10", "program": "dft", "energy_above_hull_meV_per_atom": 40, "magnetic_order": "antiferromagnetic"}, "notes_on_the_results": {"notes": ["There is no first-order Raman line. Weaker scattering by pairs of phonons isn't calculated.", "A separate calculation of its harmonic spectrum, by frozen waves, found no imaginary mode at its own wavevectors.", "The remaining notes are on the crystal's structure and ground state.", "The crystal lies 40 meV per atom above another structure of this formula, one from the Materials Project in space group P-6m2.", "In its magnetic order, a distortion strains the crystal by up to 0.3%, which is averaged out in the structure that is given.", "r²SCAN+rVV10 can choose the wrong magnetic order in a metal."]}, "run_times": {"this_property": ["r²SCAN+rVV10 finite-difference Γ-point phonons with their ground state (4 atoms, 1,728 k-points, spin-polarised): 5.1 min on 16 vCPUs (Intel Xeon)."]}}